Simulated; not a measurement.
{"material": "amorphous SiO₂/largely crystalline HfO₂ with an oxide layer of 50% La and 50% Zr, at 3.6×10¹⁴ cations/cm²", "family": "thinner and thicker dipole layers between amorphous silica and largely crystalline hafnia", "design": {"dopant": "La", "codopant": "Zr", "share": 50, "cations": 4}, "added_cations_1e14_per_cm2": {"La": 1.81, "Zr": 1.81}, "method": "Learned potentials made this structure. NEP89 quenched the two films, and PET-MAD relaxed them, and then, with every mass set to 25 u, melted the middle of the stack at 5000 K, held it at 3200 K for 4.5 ps, cooled it to 1400 K in 9 ps and then to 100 K, and relaxed it. r²SCAN at 500 eV (PAW, Γ point, dipole correction) then relaxed it for up to 12 steps, towards 0.12 eV/Å. Atoms tagged 0 stayed where the potentials put them, and those tagged 2 moved as one body. The undoped stacks' and crystalline oxides' values were calculated beforehand in the DFT code, with the same PAW files. A threshold shift is the vacuum step of a blank, which is the same stack with a layer of HfO₂, less this stack's. The blank's layer has as many cations as this one. What HSE06 adds to the blank is taken from a blank with eight. No cell was tested for whether bonds still join the silica to the hafnia.", "check_against_measurements": "At this dose the method failed its check. With La, Al and Y, mean shifts from the blank were 0.165 V off, where predicting no shift gives 0.166, though the three came out in the measured order. From the stack with no layer, which wasn't the check's zero, they were 0.05 V off. The measured values were interpolated or scaled from other doses, and the other elements and quantities are unchecked at this one. Measured with La alone, in other stacks: −55 mV for each 10¹⁴/cm² (Suarez-Segovia et al., IEEE Electron Device Letters), and −0.35 V from a cap of unknown dose (Sato et al., VLSI Symposium 2008). No measured shift was compared for Zr.", "limits": "There is no silicon channel, gate metal or fixed charge, and the layer was put at the interface by hand. The potentials have no explicit long-range electrostatics. PET-MAD's energies favour large dipoles more than r²SCAN's do, so it probably exaggerates differences between layers. The slab's free faces can set its gap. The melt's height is fixed by an assumed volume for each oxide, which the added thickness mostly repeats.", "note": "This is one small glass. Its step scatters from glass to glass by 0.6 to 1.2 V, depending on the layer, so only the mean of many is a prediction. A state's shares are as the DFT code divides it among the atoms, and another division would give other shares.", "zero_of_the_shifts": "The blank only adds HfO₂ to HfO₂, which should shift nothing, yet its vacuum step lies 0.21 ± 0.05 V from that of the stack with no layer, for an unknown cause. So the zero of these shifts is unsure by about that much, and those from the blank were mostly more negative than the measured ones.", "threshold_shift_of_all_cells_V": {"mean": -0.257, "standard_error": 0.071, "cells": 127, "mean_from_the_stack_with_no_layer": -0.046}, "r2SCAN": {"vacuum_step_hafnia_less_silica_eV": -0.004, "slab_gap_eV": 3.99, "highest_filled_state_shares": {"Si": 0.01, "O": 0.93, "Hf": 0.03, "Zr": 0.03, "La": 0.0}, "lowest_empty_state_shares": {"Si": 0.24, "O": 0.66, "Hf": 0.02, "Zr": 0.04, "La": 0.04}, "threshold_shift_V": -1.527, "largest_force_left_eV_per_angstrom": 0.062, "dopants": {"La": {"effective_coordination_number": 4.72, "oxygen_bond_angstrom": 2.39, "share_of_its_oxygens_on_Si": 0.7, "share_of_its_oxygens_on_Hf": 0.4}, "Zr": {"effective_coordination_number": 5.0, "oxygen_bond_angstrom": 2.09, "share_of_its_oxygens_on_Si": 0.42, "share_of_its_oxygens_on_Hf": 0.67}}, "Si_O_Si_bridges": 40, "oxygens_on_one_Si": 15, "O_O_bonds": 0}, "structure_from_the_learned_potentials": {"cell_angstrom": [10.5, 10.5, 28.0], "elements": "Si O O Si O O O O O O O O O O Si O O O O Si O Si O Si O O O Si O O Si O Si Si O O O O O Si O O Si Si Si Si Si O O O O O O Si Si O O O Si Si Si Si O O O O O O Si Si O O O O Hf O O Hf Hf O O Hf O O O O O Hf Hf O O Hf Hf O O Hf O O O O O Hf O O O Hf Hf Hf O O Hf O O O Hf O O O O O O O O Hf O Hf Hf Hf Hf O O O O O O O O Hf Hf Hf Hf O O O O Zr O O O La Zr La O O O", "tags": "10011111001101001000000010101101100110010001010000011001001111001111100122122122222111111222112121112121222112121222112211221121211122121222111111111111111", "positions_angstrom": [[5.495, 4.039, 9.316], [6.033, 1.217, 6.401], [3.886, 8.082, 8.717], [4.505, 6.506, 12.929], [0.211, 1.792, 11.148], [0.522, 6.676, 11.983], [7.966, 1.574, 10.697], [6.722, 3.093, 8.833], [4.447, 2.524, 8.127], [1.002, 2.716, 5.364], [1.433, 7.438, 14.159], [7.264, 8.432, 10.042], [8.086, 0.843, 8.086], [1.525, 7.629, 9.839], [3.244, 1.565, 8.657], [6.092, 9.52, 7.933], [3.0, 5.891, 12.595], [9.304, 9.105, 8.135], [6.905, 5.936, 6.129], [1.547, 9.244, 5.968], [5.449, 5.414, 8.38], [9.769, 4.477, 8.596], [0.288, 3.91, 7.496], [2.596, 6.413, 6.091], [2.482, 1.836, 12.894], [10.462, 9.365, 5.688], [5.094, 9.606, 10.487], [6.982, 0.121, 7.103], [5.323, 7.258, 11.685], [5.48, 5.379, 13.53], [2.14, 1.703, 5.979], [0.704, 4.853, 13.771], [6.17, 8.596, 11.265], [4.805, 9.402, 8.904], [7.857, 9.764, 6.034], [9.183, 3.116, 9.154], [6.118, 10.124, 14.987], [8.753, 5.523, 7.906], [1.642, 5.239, 5.492], [1.735, 1.228, 11.574], [5.622, 3.816, 6.228], [9.032, 7.354, 6.072], [8.516, 5.862, 6.342], [9.786, 4.612, 14.55], [4.952, 2.414, 6.576], [9.32, 0.993, 11.435], [9.152, 8.893, 6.5], [4.192, 6.049, 6.071], [2.104, 0.169, 5.427], [2.278, 7.878, 5.386], [9.487, 4.816, 5.481], [2.69, 1.612, 10.202], [9.471, 7.438, 10.157], [5.515, 5.344, 6.744], [2.284, 7.912, 8.468], [6.762, 8.609, 16.781], [2.138, 6.531, 7.646], [2.01, 1.713, 7.615], [8.812, 8.817, 9.694], [0.342, 6.672, 10.388], [1.504, 6.131, 13.182], [7.957, 2.108, 9.167], [3.814, 0.082, 8.495], [1.738, 9.137, 7.571], [0.153, 5.212, 9.746], [1.028, 4.919, 17.238], [4.847, 3.884, 10.678], [9.371, 9.964, 10.729], [7.25, 8.984, 15.246], [0.465, 4.179, 5.906], [3.65, 2.209, 5.629], [7.429, 7.6, 14.454], [7.519, 10.124, 22.57], [2.271, 3.113, 22.587], [7.637, 8.138, 18.535], [2.271, 10.118, 22.575], [4.714, 6.61, 22.636], [2.765, 8.362, 18.501], [6.144, 3.114, 21.096], [9.958, 3.117, 22.633], [7.518, 3.121, 22.563], [0.898, 10.119, 21.103], [9.96, 6.621, 22.627], [3.957, 8.789, 16.745], [1.444, 8.175, 16.845], [1.179, 9.934, 18.905], [3.921, 1.227, 16.526], [2.545, 4.919, 18.595], [7.335, 4.857, 18.354], [2.271, 6.621, 22.586], [4.715, 3.108, 22.631], [0.9, 3.12, 21.112], [7.061, 5.664, 14.638], [9.424, 8.594, 17.645], [10.284, 4.868, 20.818], [5.308, 10.337, 17.094], [2.307, 8.366, 20.624], [1.46, 1.23, 17.118], [6.862, 1.34, 16.759], [6.701, 2.108, 13.924], [7.555, 8.368, 20.618], [10.454, 6.672, 17.336], [10.282, 8.37, 20.812], [1.107, 6.728, 19.04], [2.31, 4.871, 20.63], [8.813, 8.369, 22.2], [3.563, 1.361, 22.209], [7.796, 1.662, 18.479], [6.371, 6.633, 18.995], [7.557, 4.876, 20.614], [2.866, 1.524, 18.539], [4.714, 10.111, 22.634], [8.858, 3.438, 18.107], [9.96, 10.119, 22.626], [8.81, 1.368, 22.197], [7.554, 1.369, 20.612], [9.449, 1.096, 17.295], [8.789, 6.33, 18.392], [10.283, 1.372, 20.813], [5.027, 1.362, 20.812], [3.916, 10.246, 18.742], [3.597, 6.562, 18.424], [5.032, 4.865, 20.821], [3.563, 8.36, 22.209], [6.448, 3.097, 18.992], [2.892, 8.639, 15.071], [8.81, 4.868, 22.201], [0.241, 10.018, 17.105], [6.145, 10.114, 21.101], [1.148, 2.998, 18.982], [1.092, 10.159, 15.138], [8.68, 9.814, 15.158], [2.307, 1.373, 20.624], [5.031, 8.362, 20.818], [3.681, 3.307, 18.453], [7.52, 6.62, 22.58], [1.393, 10.174, 11.959], [0.901, 6.619, 21.109], [6.15, 6.615, 21.106], [3.566, 4.862, 22.214], [0.227, 2.956, 17.108], [9.46, 3.12, 15.263], [6.698, 10.158, 18.849], [3.556, 10.275, 14.21], [4.223, 7.581, 14.099], [8.078, 1.431, 14.98], [6.73, 9.484, 12.447], [6.8, 5.036, 16.467], [1.515, 3.034, 15.512], [10.326, 9.151, 13.225], [2.379, 1.378, 15.056], [5.239, 0.711, 12.927], [9.609, 5.805, 15.666], [9.152, 0.808, 13.027], [8.497, 4.817, 13.592]]}, "structure_after_r2SCAN": {"cell_angstrom": [10.5, 10.5, 28.0], "elements": "Si O O Si O O O O O O O O O O Si O O O O Si O Si O Si O O O Si O O Si O Si Si O O O O O Si O O Si Si Si Si Si O O O O O O Si Si O O O Si Si Si Si O O O O O O Si Si O O O O Hf O O Hf Hf O O Hf O O O O O Hf Hf O O Hf Hf O O Hf O O O O O Hf O O O Hf Hf Hf O O Hf O O O Hf O O O O O O O O Hf O Hf Hf Hf Hf O O O O O O O O Hf Hf Hf Hf O O O O Zr O O O La Zr La O O O", "tags": "10011111001101001000000010101101100110010001010000011001001111001111100122122122222111111222112121112121222112121222112211221121211122121222111111111111111", "positions_angstrom": [[5.54, 4.052, 9.332], [6.033, 1.217, 6.401], [3.886, 8.082, 8.717], [4.937, 6.425, 12.768], [0.344, 1.801, 11.098], [0.833, 6.625, 11.968], [8.063, 1.534, 10.711], [6.734, 3.061, 8.852], [4.447, 2.524, 8.127], [1.002, 2.716, 5.364], [1.985, 7.457, 14.0], [7.37, 8.43, 9.861], [8.086, 0.843, 8.086], [1.499, 7.661, 9.811], [3.244, 1.565, 8.657], [6.092, 9.52, 7.933], [3.43, 5.856, 12.433], [9.304, 9.105, 8.135], [6.905, 5.936, 6.129], [1.547, 9.244, 5.968], [5.449, 5.414, 8.38], [9.769, 4.477, 8.596], [0.288, 3.91, 7.496], [2.596, 6.413, 6.091], [2.606, 1.865, 12.84], [10.462, 9.365, 5.688], [5.198, 9.569, 10.461], [6.982, 0.121, 7.103], [5.629, 7.138, 11.45], [5.977, 5.354, 13.372], [2.14, 1.703, 5.979], [1.258, 4.799, 13.631], [6.342, 8.55, 11.12], [4.805, 9.402, 8.904], [7.857, 9.764, 6.034], [9.193, 3.117, 9.162], [6.938, 10.22, 14.801], [8.753, 5.523, 7.906], [1.642, 5.239, 5.492], [1.887, 1.272, 11.527], [5.622, 3.816, 6.228], [9.032, 7.354, 6.072], [8.516, 5.862, 6.342], [10.353, 4.609, 14.437], [4.952, 2.414, 6.576], [9.489, 0.95, 11.362], [9.152, 8.893, 6.5], [4.192, 6.049, 6.071], [2.104, 0.169, 5.427], [2.278, 7.878, 5.386], [9.487, 4.816, 5.481], [2.786, 1.732, 10.181], [9.533, 7.452, 10.347], [5.515, 5.344, 6.744], [2.284, 7.912, 8.468], [7.442, 8.627, 16.619], [2.138, 6.531, 7.646], [2.01, 1.713, 7.615], [8.927, 8.794, 9.693], [0.405, 6.649, 10.429], [1.967, 6.123, 13.062], [7.986, 2.089, 9.18], [3.814, 0.082, 8.495], [1.738, 9.137, 7.571], [0.156, 5.224, 9.734], [1.777, 4.955, 17.114], [4.966, 3.916, 10.728], [9.546, 9.978, 10.614], [7.977, 9.0, 15.116], [0.465, 4.179, 5.906], [3.65, 2.209, 5.629], [8.098, 7.639, 14.261], [8.388, 10.166, 22.376], [3.141, 3.155, 22.394], [8.405, 8.185, 18.359], [3.141, 10.16, 22.381], [5.584, 6.652, 22.442], [3.528, 8.382, 18.283], [7.013, 3.155, 20.902], [10.828, 3.159, 22.44], [8.388, 3.162, 22.37], [1.768, 10.16, 20.91], [10.83, 6.662, 22.433], [4.642, 8.87, 16.484], [2.17, 8.211, 16.631], [1.98, 9.977, 18.697], [4.625, 1.243, 16.33], [3.359, 4.959, 18.388], [8.112, 4.905, 18.158], [3.14, 6.662, 22.392], [5.584, 3.15, 22.437], [1.77, 3.161, 20.919], [7.586, 5.706, 14.446], [10.186, 8.62, 17.516], [11.153, 4.91, 20.624], [6.011, 10.379, 16.936], [3.177, 8.408, 20.43], [2.162, 1.256, 16.903], [7.53, 1.389, 16.644], [7.292, 2.279, 13.887], [8.425, 8.409, 20.425], [11.216, 6.694, 17.174], [11.151, 8.411, 20.618], [1.942, 6.8, 18.839], [3.18, 4.912, 20.437], [9.683, 8.41, 22.007], [4.432, 1.402, 22.015], [8.554, 1.692, 18.316], [7.163, 6.67, 18.81], [8.426, 4.918, 20.421], [3.614, 1.563, 18.314], [5.584, 10.152, 22.44], [9.611, 3.485, 17.9], [10.83, 10.16, 22.433], [9.68, 1.41, 22.004], [8.424, 1.411, 20.418], [10.17, 1.118, 17.159], [9.566, 6.364, 18.226], [11.152, 1.413, 20.62], [5.897, 1.403, 20.618], [4.706, 10.282, 18.552], [4.395, 6.601, 18.142], [5.902, 4.906, 20.627], [4.432, 8.402, 22.016], [7.243, 3.155, 18.814], [3.5, 8.709, 14.866], [9.68, 4.91, 22.007], [0.956, 10.045, 16.926], [7.014, 10.156, 20.907], [1.958, 3.011, 18.785], [1.739, 10.166, 14.943], [9.429, 9.775, 15.108], [3.176, 1.415, 20.43], [5.9, 8.404, 20.624], [4.46, 3.329, 18.228], [8.39, 6.661, 22.386], [1.651, 10.184, 11.774], [1.771, 6.661, 20.915], [7.019, 6.656, 20.912], [4.436, 4.903, 22.02], [0.961, 3.009, 16.957], [10.102, 3.106, 15.11], [7.496, 10.192, 18.684], [4.197, 10.361, 13.983], [4.748, 7.556, 13.902], [8.656, 1.474, 14.876], [7.009, 9.389, 12.273], [7.496, 5.104, 16.278], [2.243, 3.138, 15.386], [10.79, 9.083, 13.151], [2.978, 1.435, 14.89], [5.932, 0.805, 12.812], [10.308, 5.802, 15.552], [9.374, 0.7, 12.94], [9.063, 4.86, 13.483]]}, "run_times": ["melt and quench of 2 cells with the learned potential PET-MAD, 64 runs (155 atoms): 3,767 to 5,596 s each on 4 vCPUs (AMD EPYC, Intel Xeon).", "r²SCAN relaxation, 128 runs (155 atoms): 109 to 782 s each on 16 vCPUs (AMD EPYC, Intel Xeon).", "HSE06 single point, 3 runs (155 atoms): 532 to 714 s each on 16 vCPUs (AMD EPYC, Intel Xeon)."]}